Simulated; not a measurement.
{"material": "amorphous SiO₂/largely crystalline HfO₂ with an oxide layer of 75% Y and 25% Ga", "family": "dipole layers between amorphous silica and largely crystalline hafnia", "design": {"dopant": "Ga", "codopant": "Y", "share": 75}, "added_cations_1e14_per_cm2": {"Ga": 1.81, "Y": 5.44}, "method": "Learned potentials made this structure. NEP89 quenched the two films, and PET-MAD relaxed them, and then, with every mass set to 25 u, melted the middle of the stack at 5000 K, held it at 3200 K for 4.5 ps, cooled it to 1400 K in 9 ps and then to 100 K, and relaxed it. r²SCAN at 500 eV (PAW, Γ point, dipole correction) then relaxed it for up to 12 steps, towards 0.12 eV/Å. Atoms tagged 0 stayed where the potentials put them, and those tagged 2 moved as one body. The undoped stacks' and crystalline oxides' values were calculated beforehand in the DFT code, with the same PAW files. A threshold shift is the vacuum step of a blank, which is the same stack with a layer of HfO₂, less this stack's.", "check_against_measurements": "This method missed its check: for six elements, differences between mean shifts were 0.32 V off, where 0.25 was allowed and predicting no change gives 0.44. That supports a large change's direction, and not its size. The other quantities are unchecked. No measured shift was compared for Ga. Measured with Y alone, in other stacks: −0.14 V for 0.1 nm of its oxide, and −0.22 V for 0.7 nm (Zheng et al., IEEE Transactions on Electron Devices, 2022).", "limits": "There is no silicon channel, gate metal or fixed charge, and the layer was put at the interface by hand. The potentials have no explicit long-range electrostatics. PET-MAD's energies favour large dipoles more than r²SCAN's do, so it probably exaggerates differences between layers. The slab's free faces can set its gap. The melt's height is fixed by an assumed volume for each oxide, which the added thickness mostly repeats.", "note": "This is one small glass. Its step scatters from glass to glass by 0.6 to 1.2 V, depending on the layer, so only the mean of many is a prediction. A state's shares are as the DFT code divides it among the atoms, and another division would give other shares.", "zero_of_the_shifts": "The blank only adds HfO₂ to HfO₂, which should shift nothing, yet its vacuum step lies 0.26 ± 0.05 V from that of the stack with no layer, for an unknown cause. So the zero of these shifts is unsure by about that much, and those from the blank were mostly more negative than the measured ones. This layer's mean shift is negative from the blank and positive from the stack with no layer, so the calculation doesn't show which way it moves a threshold.", "threshold_shift_of_all_cells_V": {"mean": -0.229, "standard_error": 0.067, "cells": 128, "mean_from_the_stack_with_no_layer": 0.036}, "r2SCAN": {"vacuum_step_hafnia_less_silica_eV": -1.359, "slab_gap_eV": 4.195, "highest_filled_state_shares": {"O": 0.94, "Si": 0.0, "Hf": 0.04, "Y": 0.02, "Ga": 0.0}, "lowest_empty_state_shares": {"O": 0.44, "Si": 0.01, "Hf": 0.53, "Y": 0.02, "Ga": 0.01}, "threshold_shift_V": -0.568, "largest_force_left_eV_per_angstrom": 0.113, "dopants": {"Ga": {"effective_coordination_number": 3.88, "oxygen_bond_angstrom": 1.85, "share_of_its_oxygens_on_Si": 0.88, "share_of_its_oxygens_on_Hf": 0.12}, "Y": {"effective_coordination_number": 5.3, "oxygen_bond_angstrom": 2.289, "share_of_its_oxygens_on_Si": 0.27, "share_of_its_oxygens_on_Hf": 0.77}}, "Si_O_Si_bridges": 39, "oxygens_on_one_Si": 18, "O_O_bonds": 0}, "structure_from_the_learned_potentials": {"cell_angstrom": [10.5, 10.5, 29.0], "elements": "O O O O Si O O Si Si Si O O Si O O O O Si Si O O O O O Si Si O Si O O O O O Si Si Si O Si Si Si Si O O O O O O Si O O O O O O O O O O Si Si Si O O Si O O Si O O O Si O O O O O Hf O O Hf O O O O Hf O O O O O O O Hf O Hf O Hf O O Hf O O Hf Hf Hf Hf O Hf Hf O O Hf O O Hf O O O O O O Hf Hf O Hf O O O O O Hf Hf Hf O O Hf O Hf O O Hf O O O O O O Y O Ga O O O O O Y O Y Y O Ga Y Y O", "tags": "10110100000110001001000101100101011111111000110110010101111011101001000121111222212212211111221112221112111221121212212121112112121222221221122211111111111111111111", "positions_angstrom": [[2.939, 8.03, 8.958], [8.428, 9.501, 7.341], [1.0, 2.888, 9.642], [7.54, 2.013, 15.963], [6.46, 1.243, 5.865], [7.891, 6.683, 11.169], [7.334, 5.438, 5.582], [0.918, 10.482, 6.379], [5.293, 10.36, 8.109], [8.407, 6.592, 6.04], [3.147, 2.494, 5.948], [5.592, 1.37, 11.831], [7.076, 8.084, 11.063], [2.041, 4.934, 5.918], [6.105, 4.55, 7.831], [6.341, 0.931, 7.457], [5.302, 0.094, 9.693], [0.314, 2.493, 8.191], [7.405, 8.448, 8.037], [10.462, 9.672, 12.221], [0.814, 1.424, 7.101], [8.409, 8.034, 5.209], [5.873, 8.886, 7.648], [5.038, 5.121, 10.168], [0.693, 5.272, 6.786], [4.638, 1.032, 13.063], [3.046, 1.32, 12.763], [3.574, 0.929, 5.993], [9.287, 2.164, 8.585], [4.742, 2.656, 9.547], [3.861, 0.274, 7.469], [4.525, 9.986, 13.51], [2.281, 0.068, 5.481], [8.899, 10.235, 12.159], [8.872, 5.136, 14.729], [9.824, 4.745, 19.033], [5.438, 8.068, 11.305], [1.378, 7.941, 8.472], [8.679, 1.811, 10.052], [9.291, 6.082, 11.752], [0.687, 8.422, 11.419], [7.872, 6.982, 7.532], [10.147, 10.115, 5.43], [5.003, 0.852, 5.195], [7.751, 9.063, 12.188], [0.473, 8.213, 9.82], [0.218, 3.897, 7.45], [5.684, 1.58, 10.259], [0.794, 1.229, 14.489], [9.927, 5.966, 6.015], [1.153, 6.205, 8.013], [5.273, 1.887, 14.277], [7.592, 0.254, 5.204], [5.462, 5.763, 12.965], [3.555, 4.084, 7.958], [7.133, 2.159, 9.933], [4.066, 3.841, 12.348], [9.987, 5.096, 10.653], [0.188, 3.636, 10.89], [6.264, 4.364, 6.2], [4.49, 5.28, 11.715], [8.819, 0.315, 10.638], [10.454, 7.165, 12.12], [4.898, 4.13, 8.872], [9.397, 2.702, 11.19], [6.743, 2.852, 5.75], [3.355, 4.049, 6.333], [1.098, 3.758, 12.18], [0.94, 9.397, 7.583], [4.732, 4.597, 5.644], [8.635, 9.6, 5.732], [7.467, 8.623, 9.611], [4.6, 9.539, 21.99], [7.565, 2.318, 18.588], [5.91, 7.99, 19.363], [1.062, 8.347, 17.094], [7.193, 3.685, 17.108], [7.369, 0.793, 23.75], [2.071, 9.537, 21.784], [0.829, 2.539, 23.372], [7.369, 7.795, 23.761], [7.345, 4.781, 15.291], [7.368, 4.288, 23.756], [4.926, 4.293, 23.798], [1.927, 2.105, 15.987], [4.925, 7.787, 23.801], [4.604, 2.541, 21.985], [2.558, 5.951, 17.705], [6.917, 9.768, 17.669], [4.849, 1.23, 18.023], [3.681, 3.948, 19.941], [0.928, 0.975, 19.127], [6.074, 2.54, 23.379], [9.847, 9.539, 21.993], [9.838, 7.365, 17.304], [9.47, 9.084, 18.362], [4.022, 4.718, 17.958], [4.927, 0.792, 23.801], [7.32, 6.048, 21.801], [6.072, 9.539, 23.382], [8.442, 7.749, 20.258], [2.937, 8.74, 19.045], [9.347, 1.813, 14.958], [0.824, 6.04, 23.375], [2.211, 2.477, 19.61], [9.589, 1.945, 18.63], [8.927, 0.628, 20.097], [3.486, 7.79, 22.27], [6.068, 6.04, 23.382], [3.468, 0.942, 20.16], [8.675, 0.709, 13.409], [8.733, 7.791, 22.283], [0.298, 3.485, 19.488], [7.318, 9.541, 21.797], [2.98, 7.763, 16.99], [4.603, 6.042, 21.982], [10.181, 4.293, 23.803], [6.428, 8.371, 15.129], [2.122, 7.793, 23.748], [4.556, 9.148, 17.097], [9.849, 6.043, 21.989], [6.266, 7.898, 16.991], [7.732, 9.555, 19.532], [7.798, 6.757, 17.809], [3.489, 4.291, 22.267], [10.334, 1.656, 16.796], [9.68, 3.717, 14.82], [2.076, 2.542, 21.784], [3.063, 8.077, 14.942], [2.122, 4.287, 23.741], [4.62, 9.97, 19.018], [3.491, 0.79, 22.267], [8.737, 4.292, 22.282], [10.182, 0.791, 23.801], [9.851, 2.543, 21.989], [0.827, 9.537, 23.374], [4.847, 6.463, 16.887], [8.739, 0.791, 22.279], [2.122, 0.788, 23.738], [6.125, 0.264, 20.081], [7.066, 6.331, 19.705], [2.073, 6.046, 21.788], [10.18, 7.788, 23.805], [7.324, 2.546, 21.795], [2.798, 3.455, 14.776], [6.07, 4.677, 18.84], [2.586, 3.084, 17.709], [0.918, 9.378, 19.47], [2.258, 8.766, 11.769], [3.581, 7.884, 10.659], [9.184, 4.062, 17.688], [9.506, 6.361, 15.583], [3.096, 0.612, 15.743], [3.308, 6.367, 11.633], [8.828, 5.422, 13.143], [5.533, 0.567, 16.135], [5.185, 3.68, 16.596], [4.942, 7.853, 13.725], [5.191, 4.052, 14.441], [8.602, 4.759, 20.106], [2.494, 3.077, 12.985], [2.217, 9.996, 13.973], [5.785, 2.356, 19.853], [10.462, 6.176, 18.744]]}, "structure_after_r2SCAN": {"cell_angstrom": [10.5, 10.5, 29.0], "elements": "O O O O Si O O Si Si Si O O Si O O O O Si Si O O O O O Si Si O Si O O O O O Si Si Si O Si Si Si Si O O O O O O Si O O O O O O O O O O Si Si Si O O Si O O Si O O O Si O O O O O Hf O O Hf O O O O Hf O O O O O O O Hf O Hf O Hf O O Hf O O Hf Hf Hf Hf O Hf Hf O O Hf O O Hf O O O O O O Hf Hf O Hf O O O O O Hf Hf Hf O O Hf O Hf O O Hf O O O O O O Y O Ga O O O O O Y O Y Y O Ga Y Y O", "tags": "10110100000110001001000101100101011111111000110110010101111011101001000121111222212212211111221112221112111221121212212121112112121222221221122211111111111111111111", "positions_angstrom": [[2.911, 7.979, 8.977], [8.428, 9.501, 7.341], [1.051, 2.824, 9.616], [7.624, 1.639, 15.867], [6.46, 1.243, 5.865], [7.848, 6.503, 11.109], [7.334, 5.438, 5.582], [0.918, 10.482, 6.379], [5.293, 10.36, 8.109], [8.407, 6.592, 6.04], [3.147, 2.494, 5.948], [5.621, 1.318, 11.816], [7.037, 7.908, 11.01], [2.041, 4.934, 5.918], [6.105, 4.55, 7.831], [6.341, 0.931, 7.457], [5.355, 0.094, 9.686], [0.314, 2.493, 8.191], [7.405, 8.448, 8.037], [10.355, 9.524, 12.086], [0.814, 1.424, 7.101], [8.409, 8.034, 5.209], [5.873, 8.886, 7.648], [5.013, 5.092, 10.175], [0.693, 5.272, 6.786], [4.672, 0.831, 13.006], [3.082, 1.107, 12.697], [3.574, 0.929, 5.993], [9.287, 2.164, 8.585], [4.766, 2.639, 9.521], [3.861, 0.274, 7.469], [4.591, 9.765, 13.402], [2.281, 0.068, 5.481], [8.803, 10.074, 12.047], [8.925, 4.806, 14.611], [9.96, 4.306, 18.905], [5.407, 7.88, 11.231], [1.363, 7.917, 8.45], [8.68, 1.75, 10.042], [9.247, 5.893, 11.684], [0.601, 8.272, 11.355], [7.872, 6.982, 7.532], [10.147, 10.115, 5.43], [5.003, 0.852, 5.195], [7.684, 8.887, 12.142], [0.4, 8.123, 9.756], [0.218, 3.897, 7.45], [5.721, 1.584, 10.25], [0.846, 0.906, 14.377], [9.927, 5.966, 6.015], [1.153, 6.205, 8.013], [5.281, 1.633, 14.266], [7.592, 0.254, 5.204], [5.523, 5.549, 12.958], [3.555, 4.084, 7.958], [7.159, 2.235, 9.984], [4.076, 3.675, 12.324], [9.962, 4.914, 10.594], [0.239, 3.504, 10.891], [6.264, 4.364, 6.2], [4.498, 5.129, 11.739], [8.664, 0.218, 10.555], [10.386, 6.999, 12.046], [4.898, 4.13, 8.872], [9.514, 2.488, 11.211], [6.743, 2.852, 5.75], [3.355, 4.049, 6.333], [1.172, 3.669, 12.157], [0.94, 9.397, 7.583], [4.732, 4.597, 5.644], [8.635, 9.6, 5.732], [7.474, 8.523, 9.608], [4.735, 9.048, 21.854], [7.686, 1.902, 18.48], [6.001, 7.51, 19.249], [1.144, 7.918, 17.033], [7.289, 3.289, 17.02], [7.504, 0.301, 23.614], [2.206, 9.046, 21.648], [0.964, 2.048, 23.237], [7.503, 7.304, 23.626], [7.427, 4.436, 15.224], [7.503, 3.796, 23.62], [5.06, 3.802, 23.663], [1.978, 1.763, 15.902], [5.06, 7.296, 23.665], [4.739, 2.05, 21.849], [2.685, 5.548, 17.655], [6.947, 9.325, 17.611], [4.978, 0.787, 17.916], [3.8, 3.471, 19.848], [1.028, 0.523, 18.988], [6.208, 2.048, 23.243], [9.982, 9.047, 21.857], [9.907, 6.939, 17.198], [9.536, 8.681, 18.21], [4.111, 4.276, 17.883], [5.062, 0.3, 23.665], [7.455, 5.556, 21.665], [6.207, 9.048, 23.246], [8.58, 7.283, 20.118], [3.046, 8.297, 18.904], [9.406, 1.502, 14.847], [0.958, 5.548, 23.239], [2.326, 1.994, 19.501], [9.695, 1.516, 18.533], [9.04, 0.164, 19.98], [3.62, 7.298, 22.134], [6.203, 5.549, 23.246], [3.584, 0.46, 20.027], [8.609, 0.525, 13.314], [8.868, 7.3, 22.148], [0.433, 3.047, 19.362], [7.453, 9.05, 21.661], [3.061, 7.354, 16.884], [4.737, 5.55, 21.846], [10.316, 3.802, 23.668], [6.501, 8.116, 15.04], [2.257, 7.301, 23.612], [4.638, 8.717, 16.968], [9.984, 5.552, 21.853], [6.336, 7.46, 16.846], [7.835, 9.1, 19.42], [7.879, 6.326, 17.671], [3.623, 3.799, 22.131], [10.413, 1.293, 16.689], [9.745, 3.395, 14.663], [2.21, 2.051, 21.648], [3.109, 7.798, 14.843], [2.257, 3.795, 23.605], [4.748, 9.515, 18.886], [3.625, 0.298, 22.132], [8.871, 3.8, 22.146], [10.317, 0.3, 23.666], [9.986, 2.052, 21.854], [0.962, 9.046, 23.238], [4.925, 6.031, 16.623], [8.874, 0.299, 22.143], [2.257, 0.296, 23.602], [6.229, -0.191, 19.998], [7.18, 5.882, 19.587], [2.207, 5.555, 21.652], [10.314, 7.296, 23.67], [7.459, 2.054, 21.659], [2.825, 3.16, 14.743], [6.167, 4.26, 18.742], [2.697, 2.67, 17.623], [1.013, 8.91, 19.319], [2.17, 8.582, 11.737], [3.531, 7.713, 10.667], [9.301, 3.657, 17.558], [9.605, 6.012, 15.45], [3.149, 0.28, 15.666], [3.334, 6.244, 11.738], [8.807, 5.16, 13.043], [5.626, 0.163, 15.995], [5.286, 3.27, 16.527], [4.976, 7.614, 13.655], [5.232, 3.813, 14.425], [8.736, 4.296, 19.972], [2.518, 2.86, 12.942], [2.269, 9.718, 13.881], [5.895, 1.884, 19.732], [10.579, 5.746, 18.616]]}, "run_times": ["melt and quench of 2 cells with the learned potential PET-MAD, 64 runs (164 atoms): 2,831 to 5,038 s each on 4 vCPUs (AMD EPYC, Intel Xeon).", "r²SCAN relaxation, 128 runs (164 atoms): 103 to 878 s each on 16 vCPUs (AMD EPYC, Intel Xeon).", "HSE06 single point, 4 runs (164 atoms): 434 to 702 s each on 16 vCPUs (AMD EPYC, Intel Xeon)."]}